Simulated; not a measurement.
{"subject": "AlSb with Ge on 1.56% of the Sb sites (2.7×10²⁰ cm⁻³)", "series": ["Dopants on 1.56% of the Sb sites of AlSb (2.7×10²⁰ cm⁻³)", "Ge on Sb in AlSb"], "host": {"name": "AlSb", "space_group": "F-43m", "conventional_vectors_ang": {"a": [6.158, 0.0, 0.0], "b": [0.0, 0.0, 6.158], "c": [0.0, -6.158, 0.0]}, "about": "Its lattice was relaxed beforehand in our DFT code, with r²SCAN+rVV10.", "conduction_edge_at": "0.88 of the way from Γ to X", "valence_edge_at": "Γ"}, "cell": {"about": "One neutral dopant in a periodic cell with the undoped lattice, so the dopants form an ordered array, all of them substitutional, with no pairs, clusters or compensating defects. It doesn't show whether so much can be dissolved, or how much of it would be active in a real sample. In particular, one neutral dopant can't form a negative DX centre by taking another's electron.", "formula": "Al64Sb63Ge", "nearest_dopants_apart_ang": 17.4, "vectors_ang": [[0.0, 12.316, 12.316], [12.316, 0.0, 12.316], [12.316, 12.316, 0.0]]}, "structure": {"method": "r²SCAN in VASP 6.6.1 (our patched build), on a k-mesh of 3×3×3, through Γ, with our own optimiser. PBEsol first relaxed 6 starts with no symmetry in a cell of 64 atoms: the dopant on its site, with its neighbours moved out or in, with a bond broken in either of two ways, and shaken. r²SCAN then relaxed the lowest few there, each with the symmetry that it nearly had, and the best once more with no symmetry and a bond stretched. The lowest, and up to three others that might be lower at this concentration, were then relaxed in this cell. A form with less symmetry is taken only if it's lower by about 0.03 eV. In r²SCAN, a dopant whose valence differs from the replaced atom's began with a moment, and unless one is given lost it, or was lower without it. A hybrid's own relaxation, which wasn't run, might trap a carrier that this leaves free.", "site": "Sb site, beside 4 Al", "point_group": "-43m", "keeps_the_site's_symmetry": true, "dopant's_move_ang": 0.0, "bonds_ang": ["Al 2.472", "Al 2.472", "Al 2.472", "Al 2.472"], "the_replaced_atom's_bonds_ang": ["Al 2.667", "Al 2.667", "Al 2.667", "Al 2.667"], "atoms_near_the_dopant_ang": ["Ge 0.000 0.000 0.000", "Al -1.427 1.427 1.427", "Al -1.427 -1.427 -1.427", "Al 1.427 1.427 -1.427", "Al 1.427 -1.427 1.427"]}, "lattice_strain": {"method": "r²SCAN in VASP 6.6.1 (our patched build): the doped cell's stress, less the undoped cell's and corrected for the plane waves' cutoff and the forces left on its atoms, over the host's stiffness. This is the strain that would free the cell, to first order, averaged over the dopant's orientations. It includes the free carriers' own effect. The bands below are at the undoped lattice, and the gap's further change is the undoped host's under this strain, in r²SCAN.", "known_error": "Against measured lattices, for 17 dopants in Si, Ge, diamond, GaAs, GaSb and two oxides, the median error in the strain over the dopants' density was 0.25 Å³, or 9%, with every sign right, which passed our check. In those oxides, Nb's in SrTiO₃ was 1% too large, and Sn's in In₂O₃ 37% too small. It has no layered host.", "mean_linear_strain_percent": -0.111, "linear_strain_over_the_dopants'_density_ang3": -4.13, "gap's_further_change_eV": -0.005}, "bands": {"method": "Each method is a self-consistent run in VASP 6.6.1 (our patched build) on the structure above, with a Gaussian smearing of 0.08 eV and no spin–orbit coupling. Our own script unfolds its orbitals by projecting them on the host's Bloch states. A doped cell's band edge is where most of the weight of the host's edge state has gone, so the dopant's own states may lie in the gap beyond it. Where the dopant splits degenerate states, an edge or valley is the mean of those that fold onto one k-point of the cell. Changes are from the same cell with no dopant, and an edge's own shift is against the mean potential at the cores of the host's atoms beyond the dopant's neighbours. A share on an atom is that of the weight within all the atoms' spheres. Carriers count as free where over half of their orbital (or 35%, if that gives a whole number of them) lies on the host's few states nearest the edge, or nearly all on its nearest dozen, and the edge itself holds some. Two filled orbitals that share one such state evenly count as one. The plane waves reach 430 eV, with the PAW files Al_GW, Ge_d_GW and Sb_GW. The undoped host's Fermi surface for that many carriers comes from fine k-meshes of its primitive cell, in the same method, at 0 K, and gives the rigid bands' values. The unfolded band's shift and slope at 4 pairs of k-points then give the values with the dopant, and those with the same carriers in a uniform background in its place. Those points lie away from the array's Bragg planes, on HSE06's surface for the nearest of 0.5, 1, 2 or 3 carriers in the cell. An ordered array also slows an orbital just by mixing in the host's states that it folds nearby, as a random alloy wouldn't. So the slope is divided by that which the same mixture of up to 14 of the nearest would have in the rigid bands. The Fermi level and the edges keep the array's repulsion between those states, except among nearly level ones, whose mean is taken. The optical mass is ne²/ε₀ωp², with ωp unscreened, so a measured plasma edge lies lower by about √ε∞. It has no enhancement by phonons. None of these functionals has the carriers' dynamical screening, which narrows a real doped crystal's gap, and only the hybrid has part of their exchange. The array folds host states near the valence edge onto each other, and the dopant's self-consistent potential mixes them. The scattering potential is the root-mean-square matrix element between those that first become nearly level, about 0.16 eV from the edge and 0.44 Å⁻¹ apart, times the cell's volume. Where a second band is nearly level at the same wavevector, the mean includes the element with it too, which may be zero by symmetry. In the Born approximation the rate of scattering between them goes as its square. It isn't a mobility, and says nothing of scattering between other states. It's left out where the dopant mixes them strongly with further levels.", "known_error": "The masses missed our check against measured plasma energies: for 10 pairs of host and dopant, HSE06's median error was 32%, and the meta-GGAs' 19 to 34%. In HSE06, Mo in In₂O₃ got no mass, and counts as a miss. P in Ge was within 1%, Sn in In₂O₃ about 10% too light, C in GaAs 45% too heavy, and Nb in SrTiO₃ 65% too light. Two labs' masses for Al in ZnO themselves differ by a factor of 1.8. The rise of the absorption edge, or of the Fermi level over the valence edge, missed our check: for 10 donors in oxides and GaN, HSE06's was always above the measured one, by a median of 0.24 eV, or 82%, and the meta-GGAs' by 0.23 to 0.29 eV. It had the right order in 39 of the 41 pairs of one lab's samples that differ by over 0.05 eV. The gap's narrowing by carriers missed our check: for Si in β-Ga₂O₃ and Zn in GaAs, HSE06 gave only about 12% of that inferred from measurements, and the meta-GGAs about 5%. In our tests on F in ZnO and Al in Si, a cutoff of 620 eV with finer grids moved the meta-GGAs' change of gap, Fermi level and mass by at most 1%. For Al in 54 atoms of Si, a finer k-mesh moved HSE06's by 3%, 1% and under 1%. The array's shape matters. For 147 dopants in two shapes of cell, scaled to one concentration, r²SCAN's change of gap differed by a median of 0.012 eV (28% of it), and for one in ten by over 0.04 eV, or more than its own size. Between two shapes of cell, for 120 donors and acceptors in r²SCAN, the dopant's effect on the Fermi level differed by a median of 0.006 eV (2% of its depth), and for one in ten by over 0.04 eV (9%). Its effect on the mass differed by under 4% of the mass for nine in ten.", "r²SCAN, a meta-GGA": {"k_mesh": "5×5×5, through Γ", "spin": "It was run without spin.", "outcome": "Each dopant gives 1 free hole to the host's valence band, or 2.7×10²⁰ cm⁻³.", "undoped_gap_eV": 1.469, "gap_change_eV": -0.022, "conduction_edge": {"shift_eV": 0.023, "weight_kept_percent": 100, "on_the_dopant_percent": 0.3}, "valence_edge": {"shift_eV": 0.045, "weight_kept_percent": 98, "on_the_dopant_percent": 2.3}, "next_valleys": [{"band": "conduction", "at": "L", "from_the_edge_when_undoped_eV": 0.229, "change_eV": -0.005}, {"band": "conduction", "at": "Γ", "from_the_edge_when_undoped_eV": 0.626, "change_eV": -0.016}], "free_holes": {"with_the_dopant": {"fermi_level_below_the_valence_edge_eV": 0.109, "fermi_level_below_the_conduction_edge_eV": 1.556, "optical_mass_in_electron_masses": 0.396, "unscreened_plasma_energy_eV": 0.965}, "undoped_in_a_uniform_background": {"gap_change_eV": 0.009, "fermi_level_below_the_valence_edge_eV": 0.11, "optical_mass_in_electron_masses": 0.391, "unscreened_plasma_energy_eV": 0.972}, "undoped_with_rigid_bands": {"fermi_level_below_the_valence_edge_eV": 0.11, "optical_mass_in_electron_masses": 0.39, "unscreened_plasma_energy_eV": 0.973, "states_at_the_fermi_level_per_eV_cm3": 3.7e+21}, "rigid_bands'_change_with_spin_orbit_coupling": {"fermi_level's_depth_eV": 0.101, "optical_mass_percent": 20}}, "band_at_the_fermi_surface": {"slope_over_the_undoped_band's": 0.98, "at_each_pair_of_k_points": [0.98, 0.98, 0.98, 0.99], "with_only_the_seven_nearest_put_down_to_the_array": 0.98, "with_the_array's_own_slowing": 0.97, "weight_kept_percent": 97, "on_the_dopant_percent": 2.5, "mostly_in_its_shell": "p", "on_the_replaced_atom_when_undoped_percent": 1.4}, "scattering_potential_for_holes_eV_ang3": 40.0}, "TASK, a meta-GGA made for band gaps": {"k_mesh": "5×5×5, through Γ", "spin": "It was run without spin.", "outcome": "Each dopant gives 1 free hole to the host's valence band, or 2.7×10²⁰ cm⁻³.", "undoped_gap_eV": 2.083, "gap_change_eV": -0.028, "conduction_edge": {"shift_eV": 0.024, "weight_kept_percent": 100, "on_the_dopant_percent": 0.3}, "valence_edge": {"shift_eV": 0.052, "weight_kept_percent": 97, "on_the_dopant_percent": 2.7}, "next_valleys": [{"band": "conduction", "at": "L", "from_the_edge_when_undoped_eV": 0.373, "change_eV": -0.005}, {"band": "conduction", "at": "Γ", "from_the_edge_when_undoped_eV": 0.956, "change_eV": -0.008}], "free_holes": {"with_the_dopant": {"fermi_level_below_the_valence_edge_eV": 0.113, "fermi_level_below_the_conduction_edge_eV": 2.168, "optical_mass_in_electron_masses": 0.392, "unscreened_plasma_energy_eV": 0.97}, "undoped_in_a_uniform_background": {"gap_change_eV": 0.01, "fermi_level_below_the_valence_edge_eV": 0.115, "optical_mass_in_electron_masses": 0.385, "unscreened_plasma_energy_eV": 0.979}, "undoped_with_rigid_bands": {"fermi_level_below_the_valence_edge_eV": 0.115, "optical_mass_in_electron_masses": 0.385, "unscreened_plasma_energy_eV": 0.979, "states_at_the_fermi_level_per_eV_cm3": 3.5e+21}}, "band_at_the_fermi_surface": {"slope_over_the_undoped_band's": 0.98, "at_each_pair_of_k_points": [0.98, 0.98, 0.98, 0.98], "with_only_the_seven_nearest_put_down_to_the_array": 0.98, "with_the_array's_own_slowing": 0.96, "weight_kept_percent": 96, "on_the_dopant_percent": 2.9, "mostly_in_its_shell": "p", "on_the_replaced_atom_when_undoped_percent": 1.4}, "scattering_potential_for_holes_eV_ang3": 42.0}, "LAK, a meta-GGA made for gaps and bonding": {"k_mesh": "5×5×5, through Γ", "spin": "It was run without spin.", "outcome": "Each dopant gives 1 free hole to the host's valence band, or 2.7×10²⁰ cm⁻³.", "undoped_gap_eV": 1.644, "gap_change_eV": -0.023, "conduction_edge": {"shift_eV": 0.024, "weight_kept_percent": 100, "on_the_dopant_percent": 0.3}, "valence_edge": {"shift_eV": 0.047, "weight_kept_percent": 98, "on_the_dopant_percent": 2.3}, "next_valleys": [{"band": "conduction", "at": "L", "from_the_edge_when_undoped_eV": 0.216, "change_eV": -0.005}, {"band": "conduction", "at": "Γ", "from_the_edge_when_undoped_eV": 0.706, "change_eV": -0.017}], "free_holes": {"with_the_dopant": {"fermi_level_below_the_valence_edge_eV": 0.113, "fermi_level_below_the_conduction_edge_eV": 1.735, "optical_mass_in_electron_masses": 0.402, "unscreened_plasma_energy_eV": 0.959}, "undoped_in_a_uniform_background": {"gap_change_eV": 0.007, "fermi_level_below_the_valence_edge_eV": 0.115, "optical_mass_in_electron_masses": 0.396, "unscreened_plasma_energy_eV": 0.966}, "undoped_with_rigid_bands": {"fermi_level_below_the_valence_edge_eV": 0.115, "optical_mass_in_electron_masses": 0.395, "unscreened_plasma_energy_eV": 0.966, "states_at_the_fermi_level_per_eV_cm3": 3.6e+21}}, "band_at_the_fermi_surface": {"slope_over_the_undoped_band's": 0.98, "at_each_pair_of_k_points": [0.98, 0.98, 0.98, 0.99], "with_only_the_seven_nearest_put_down_to_the_array": 0.98, "with_the_array's_own_slowing": 0.97, "weight_kept_percent": 97, "on_the_dopant_percent": 2.5, "mostly_in_its_shell": "p", "on_the_replaced_atom_when_undoped_percent": 1.3}, "scattering_potential_for_holes_eV_ang3": 40.0}, "no_result": {"HSE06": "It wasn't run in this cell."}, "agreement": "The methods agree on the number of free carriers. At the undoped lattice the gap narrows in r²SCAN, TASK and LAK. Against the rigid bands', the optical mass changes by no more than 8% in r²SCAN, TASK and LAK."}, "run_times": ["PBEsol relaxation of a doped cell in VASP, 6 runs (64 atoms): 175 to 661 s each on 8 vCPUs (AMD EPYC).", "r²SCAN relaxation of a doped cell in VASP, 3 runs (64 to 128 atoms): 301 to 2,587 s each on 32 vCPUs (AMD EPYC, Intel Xeon).", "r²SCAN bands of the doped cell in VASP (128 atoms): 4,179 s on 32 vCPUs (Intel Xeon).", "r²SCAN stress of the doped cell in VASP (128 atoms): 5,782 s on 32 vCPUs (AMD EPYC).", "r²SCAN stress of the undoped cell in VASP (128 atoms): 3,991 s on 32 vCPUs (AMD EPYC).", "r²SCAN bands of the undoped cell in VASP (128 atoms): 4,059 s on 32 vCPUs (Intel Xeon).", "r²SCAN bands of the undoped cell with carriers in a uniform background in VASP (128 atoms): 3,589 s on 32 vCPUs (AMD EPYC).", "TASK bands of the doped cell in VASP (128 atoms): 4,001 s on 32 vCPUs (AMD EPYC).", "TASK bands of the undoped cell in VASP (128 atoms): 5,521 s on 32 vCPUs (AMD EPYC).", "TASK bands of the undoped cell with carriers in a uniform background in VASP (128 atoms): 2,910 s on 32 vCPUs (AMD EPYC).", "LAK bands of the doped cell in VASP (128 atoms): 5,409 s on 32 vCPUs (AMD EPYC).", "LAK bands of the undoped cell in VASP (128 atoms): 4,993 s on 32 vCPUs (AMD EPYC).", "LAK bands of the undoped cell with carriers in a uniform background in VASP (128 atoms): 5,617 s on 32 vCPUs (AMD EPYC)."]}